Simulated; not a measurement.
{"formula": "Sc6CSb2", "space_group": "Fm-3m", "property": "Bader charges", "method": {"name": "r²SCAN, with Bader's analysis of the density", "program": "our DFT code", "known_error": "In our tests on over 100 crystals, our DFT code's and VASP's mean charges of an element differed by 0.01 e in the median, and by about 0.3 e at most, in perchlorates, where our DFT code's match a calculation with all the electrons."}, "notes": ["A Bader charge is not an oxidation state: in a salt it's usually smaller, and in an alloy it also counts how the atoms share the space.", "Our own script averages the atoms' charges, and gives any maximum of the density on a bond between two like atoms of a non-metal or metalloid to those atoms.", "Electrons between the atoms, as in an electride, count as an atom's unless the density has a maximum there.", "The values leave out spin–orbit coupling."], "caution": "The crystal's structure or ground state is in some doubt; see the notes after the results.", "values": {"mean_charges_e": {"Sc": 1.13, "C": -2.37, "Sb": -2.21}, "mean_basin_volumes_Å3": {"Sc": 14.4, "C": 17.4, "Sb": 39.8}}, "structure": {"cell": {"a": 9.017}, "sites": [["Sc", "24e", 0.2496, 0, 0], ["C", "4a", 0, 0, 0], ["Sb", "8c", 0.25, 0.25, 0.25]], "relaxed_in": "r²SCAN", "starting_structure": "a calculated one from the Alexandria database"}, "ground_state": {"method": "r²SCAN", "program": "our DFT code", "energy_above_hull_meV_per_atom": 76, "magnetic_order": "ferromagnetic", "kind_of_order_is_decided_in_this_method": false}, "notes_on_the_results": {"notes": ["The remaining notes are on the crystal's structure and ground state.", "The magnetic order is undecided, since the lowest states are too close to rank with confidence. DFT often gives a metal weak moments that the real one lacks, so this one's may not be real."]}, "run_times": {"this_property": ["Our DFT code, r²SCAN single point with Bader charges (9 atoms, 8×8×8 k-mesh, spin-polarised): 57 s on 4 vCPUs (Intel Xeon)."]}}